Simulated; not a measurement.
{"formula": "CuGeO3", "space_group": "Pmma", "property": "surface energy and band edges", "of": {"face": "(0 0 1)", "termination": "O, with Ge at 1.00 Å and 2 O at 2.02 Å beneath it as cut"}, "method": {"name": "r²SCAN+rVV10 on a slab", "program": "our DFT code", "known_error": "Magnets with a gap are untested, and on ten faces of other crystals ionisation energies were on average 0.8 eV too low in r²SCAN and 0.4 eV off in HSE06, and up to 1.7 and 1.1 too low."}, "notes": ["The slab was started in the crystal's magnetic order, and no other was tried at the face.", "The moments are sizes, for each element's outermost atoms, however deep those lie. Each is within a sphere whose radius is about 0.4 of its atom's shortest bond, so a change in that bond at the face changes the value by that alone.", "The cut isn't flat, but goes round some atoms.", "The cut breaks only long contacts, 16.5 Cu–O (2.69 Å) per nm², for the two new faces together.", "The slab's atoms weren't shaken in DFT, so any distortion that orders the orbitals at the face may have been missed. In our tests with a U on six faces whose ions have a choice of orbitals, shaking lowered two surface energies, by 12 and 23%.", "The slab is bare and stoichiometric. A learned potential (PET-OMat) chose its cut and starting positions, from which r²SCAN+rVV10 relaxed it, with its middle held. A reconstruction may have been missed.", "The remaining notes are on the crystal's structure and ground state.", "Without a U, the gap in r²SCAN+rVV10 of a compound with moments on an open d shell can be several times too narrow.", "r²SCAN+rVV10 can choose the wrong magnetic order, or give one to a crystal that really has none."], "values": {"surface_energy_J_per_m2": 0.39, "ionisation_energy_eV": 7.11, "electron_affinity_eV": 5.45, "gap_at_face_eV": 1.65, "tensile_surface_stress_averaged_over_directions_N_per_m": 0.2, "outer_atoms_move_out_from_slab_middle_A": {"O": -0.04}, "moment_within_spheres_of_topmost_atoms_μB": {"Cu": 0.68}, "their_moment_within_spheres_in_the_crystal_μB": {"Cu": 0.69}}, "structure": {"cell": {"a": 8.23, "b": 2.947, "c": 4.819}, "sites": [["Cu", "2a", 0, 0, 0], ["Ge", "2f", 0.25, 0.5, 0.4337], ["O", "2e", 0.25, 0, 0.6403], ["O", "4j", 0.0776, 0.5, 0.2222]], "relaxed_in": "r²SCAN+rVV10", "starting_structure": "a measured one from the Crystallography Open Database", "slab": {"atoms": 100, "thickness_A": 24.1, "surface_cell": {"a": 5.89, "b": 8.23, "gamma": 90.0}}}, "ground_state": {"method": "r²SCAN+rVV10", "program": "our DFT code", "energy_above_hull_meV_per_atom": 61, "magnetic_order": "antiferromagnetic"}, "notes_on_the_results": {"notes": ["A calculation of the band edges in HSE06 failed.", "The remaining notes are on the crystal's structure and ground state.", "An estimate puts this formula's other structure higher. It rests on a stored DFT result in VASP's r²SCAN+rVV10, shifted by a fit to the scale of our DFT code's r²SCAN+rVV10. Only the shift depends on a structure that a learned potential relaxed."]}, "run_times": {"this_property": ["The learned potential PET-OMat, first guess at the structure, which DFT may not use (20 atoms): 11 s on 4 vCPUs (Intel Xeon).", "The learned potential PET-OMat, screening and relaxations of candidate slabs, 2 runs: 4.2 min (at most 96 atoms, 8 faces) and 6.2 min (at most 196 atoms, 6 faces) on 16 vCPUs.", "Our DFT code, r²SCAN+rVV10 relaxation in a fixed cell, 2 runs (6 k-points, spin-polarised, cell with vacuum): 3.0 min (60 atoms, 4 steps) and 3.8 min (100 atoms, 2 steps) on 16 vCPUs (Intel Xeon).", "Our DFT code, r²SCAN+rVV10 single point, 3 runs (spin-polarised, cell with vacuum): from 47 s (60 atoms, 6 k-points) to 9.8 min (100 atoms, 12 k-points) on 16 vCPUs, summing to 12 min.", "Our DFT code, r²SCAN+rVV10 single point (20 atoms, 60 k-points, spin-polarised): 35 s on 4 vCPUs (Intel Xeon).", "Our DFT code, r²SCAN+rVV10 single point with band energies (100 atoms, 12 k-points, bands at 22 k-points, spin-polarised, cell with vacuum): 11 min on 16 vCPUs (AMD EPYC).", "Our DFT code, r²SCAN+rVV10 single point with band energies (20 atoms, 32 k-points, bands at 1 k-point, spin-polarised): 26 s on 4 vCPUs (Intel Xeon).", "Our DFT code, HSE06 single point with band energies (20 atoms, 32 k-points, bands at 3 k-points, spin-polarised): 3.4 min on 16 vCPUs (AMD EPYC).", "Our DFT code, HSE06 single point, unfinished (60 atoms, 6 k-points, spin-polarised, cell with vacuum): 15 h on 16 vCPUs (AMD EPYC).", "Together these used 252 vCPU-hours."]}}